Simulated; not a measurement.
{"formula": "Cs3LaAc2S6", "space_group": "C2/m", "property": "Bader charges", "method": {"name": "r²SCAN+rVV10, with Bader's analysis of the density", "program": "our DFT code", "known_error": "In our tests on over 100 crystals, our DFT code's and VASP's mean charges of an element differed by 0.01 e in the median, and by about 0.3 e at most, in perchlorates, where our DFT code's match a calculation with all the electrons."}, "notes": ["A Bader charge is not an oxidation state: in a salt it's usually smaller, and in an alloy it also counts how the atoms share the space.", "Our own script averages the atoms' charges, and gives any maximum of the density on a bond between two like atoms of a non-metal or metalloid to those atoms.", "The values leave out spin–orbit coupling.", "The remaining notes are on the crystal's structure and ground state.", "The gap in r²SCAN+rVV10 is typically 20 to 30% too narrow, by our tests."], "structure": {"cell": {"a": 7.63, "b": 13.215, "c": 8.443, "beta": 107.55}, "sites": [["Cs", "2a", 0, 0, 0], ["Cs", "4g", 0, 0.3326, 0], ["La", "2d", 0, 0.5, 0.5], ["Ac", "4h", 0, 0.1666, 0.5], ["S", "4i", 0.2386, 0, 0.6931], ["S", "8j", 0.2272, 0.3371, 0.6927]], "relaxed_in": "r²SCAN+rVV10", "starting_structure": "a calculated one from the Alexandria database"}, "values": {"mean_charges_e": {"Cs": 0.79, "La": 1.94, "Ac": 2.07, "S": -1.41}, "mean_basin_volumes_Å3": {"Cs": 38.7, "La": 21.9, "Ac": 25.4, "S": 36.2}}, "ground_state": {"method": "r²SCAN+rVV10", "program": "our DFT code", "energy_above_hull_meV_per_atom": 3, "magnetic_order": "none"}, "run_times": {"this_property": ["Our DFT code, r²SCAN+rVV10 single point with Bader charges (12 atoms, 100 k-points): 12 s on 16 vCPUs (AMD EPYC)."]}}